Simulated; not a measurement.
{"formula": "MnS3O9", "space_group": "Cc", "property": "dielectric response", "method": {"name": "r²SCAN+U (U = 1.7 eV on Mn) finite displacements for the vibrations and the Born charges, by forces and Berry phases, and HSE06 perturbation theory for the electronic permittivity, at 0 K, in its magnetic order", "program": "dft", "known_error": "In our tests of this method on magnetic insulators in which HSE06 gave a value, most of them with a U, the electronic permittivity was typically 5% from the measured one (12 crystals, whose mean errors reached 10%), and the static one typically 7% (15, many measured at room temperature, whose mean errors reached 21%)."}, "notes": ["Perturbation theory here doesn't take r²SCAN with spin, so the electronic permittivity is HSE06's, on the same structure.", "The indices and the reflectance, at normal incidence, hold well below the gap and above the vibrations, and the polarisability is by Clausius and Mossotti's relation. A single permittivity is a mean over directions, and the single index and the reflectance follow from the mean electronic permittivity. The principal indices are listed lowest first, and the birefringence is their spread.", "Tensors have x along a and y in the plane of a and b, and a Born tensor is that of the atom at its site's listed position, with a row for each direction of the field. An element's sites are numbered in the structure's order.", "The listed frequencies are harmonic, at Γ and transverse, with each degenerate set given once. Stability away from Γ wasn't calculated.", "The static permittivity is for a cell that keeps its shape, so it leaves out any part from a piezoelectric strain.", "The remaining notes are on the crystal's structure and ground state.", "In our tests on oxides of divalent Mn or Ni, the gap in r²SCAN with a U was mostly too narrow, by up to 1.8 eV.", "r²SCAN+U can choose the wrong magnetic order, or give one to a crystal that really has none."], "caution": "The crystal's structure or ground state is in some doubt; see the notes after the results.", "structure": {"cell": {"a": 15.583, "b": 7.318, "c": 9.073, "beta": 132.54}, "sites": [["Mn", "4a", 0, 0.2572, 0], ["S", "4a", 0.145, 0.4371, 0.8723], ["S", "4a", 0.2619, -0.0082, 0.8761], ["S", "4a", 0.3827, 0.436, 0.6676], ["O", "4a", 0.0468, 0.4455, 0.2202], ["O", "4a", 0.1232, 0.3341, 0.9813], ["O", "4a", 0.1415, 0.0675, 0.244], ["O", "4a", 0.2423, 0.4129, 0.5359], ["O", "4a", 0.1918, 0.3337, 0.806], ["O", "4a", 0.319, 0.0377, 0.3026], ["O", "4a", 0.4339, 0.3117, 0.8287], ["O", "4a", 0.4083, 0.3704, 0.2207], ["O", "4a", 0.3917, 0.3868, 0.5226]], "relaxed_in": "r²SCAN+U (U = 1.7 eV on Mn)", "starting_structure": "a calculated one from the Alexandria database"}, "values": {"static_permittivity": 7.42, "electronic_permittivity": 2.43, "ionic_permittivity": 4.99, "refractive_index": 1.56, "principal_refractive_indices": [1.518, 1.554, 1.605], "birefringence": 0.087, "reflectance_below_the_gap": 0.048, "electronic_polarisability_Å3_per_formula_unit": 14.7, "static_permittivity_tensor": [[7.24, 0, 1.82], [0, 8.83, 0], [1.82, 0, 6.18]], "electronic_permittivity_tensor": [[2.54, 0, 0.09], [0, 2.42, 0], [0.09, 0, 2.34]], "born_charges_e": [{"site": "Mn", "mean": 2.65, "tensor": [[2.94, 0.14, 0.33], [0.17, 2.43, 0.47], [-0.26, 0.25, 2.57]]}, {"site": "S1", "mean": 3.75, "tensor": [[3.85, 0.8, 0.02], [-0.73, 3.63, 0.05], [0.28, -0.01, 3.76]]}, {"site": "S2", "mean": 1.95, "tensor": [[2.68, -0.15, 0.04], [-0.08, 1.81, 0.48], [0.42, 0.3, 1.37]]}, {"site": "S3", "mean": 3.46, "tensor": [[3.62, -0.19, -0.24], [-0.86, 3.3, 0.03], [0.46, 0.65, 3.47]]}, {"site": "O1", "mean": -1.54, "tensor": [[-1.14, -0.17, -0.4], [-0.38, -1.61, -0.84], [-0.38, -0.89, -1.86]]}, {"site": "O2", "mean": -1.48, "tensor": [[-2.12, -0.76, 0.57], [-0.56, -1.2, 0.32], [0.43, 0.27, -1.13]]}, {"site": "O3", "mean": -1.01, "tensor": [[-1.28, 0.44, -0.77], [0.31, -0.75, 0.6], [-0.41, 0.46, -1.01]]}, {"site": "O4", "mean": -1.64, "tensor": [[-1.91, 0.5, -1.05], [0.43, -1.23, 0.59], [-1.03, 0.47, -1.78]]}, {"site": "O5", "mean": -1.34, "tensor": [[-1.41, 0.43, 0.24], [0.94, -1.71, -0.29], [0.22, -0.2, -0.9]]}, {"site": "O6", "mean": -0.87, "tensor": [[-1.56, -0.33, 0.44], [-0.15, -0.47, 0.13], [-0.17, -0.05, -0.58]]}, {"site": "O7", "mean": -1.07, "tensor": [[-0.84, 0, 0.07], [0.06, -1.11, 0.35], [0.03, 0.28, -1.27]]}, {"site": "O8", "mean": -1.39, "tensor": [[-0.85, 0, 0.03], [-0.08, -1.95, 0.57], [-0.02, 0.89, -1.37]]}, {"site": "O9", "mean": -1.47, "tensor": [[-1.99, 0.51, 0.72], [0.68, -1.15, -0.4], [0.43, -0.31, -1.27]]}], "infrared_active_frequencies_cm-1": [41, 42, 48, 55, 58, 61, 74, 76, 85, 88, 94, 102, 114, 118, 119, 123, 130, 136, 137, 140, 161, 171, 179, 194, 208, 208, 223, 230, 245, 252, 259, 259, 308, 310, 324, 327, 360, 376, 442, 445, 494, 494, 522, 526, 535, 545, 548, 553, 564, 568, 590, 596, 649, 649, 730, 733, 741, 748, 1043, 1045, 1095, 1104, 1139, 1143, 1169, 1203, 1204, 1234, 1282, 1288, 1294, 1306, 1345, 1355], "permittivity_that_each_adds": [0.0, 0.29, 0.94, 0.94, 0.02, 0.07, 0.27, 0.0, 0.19, 0.03, 0.0, 0.01, 0.01, 0.11, 0.04, 0.17, 0.03, 0.01, 0.0, 0.08, 0.07, 0.0, 0.08, 0.01, 0.11, 0.02, 0.1, 0.05, 0.28, 0.01, 0.14, 0.18, 0.0, 0.0, 0.0, 0.01, 0.01, 0.0, 0.01, 0.01, 0.03, 0.01, 0.03, 0.01, 0.15, 0.01, 0.01, 0.01, 0.02, 0.0, 0.02, 0.0, 0.0, 0.0, 0.01, 0.01, 0.11, 0.02, 0.02, 0.0, 0.0, 0.0, 0.01, 0.01, 0.01, 0.06, 0.06, 0.0, 0.06, 0.0, 0.01, 0.01, 0.01, 0.01], "other_optical_frequencies_cm-1": [104], "highest_polar_longitudinal_frequency_cm-1": 1369}, "ground_state": {"method": "r²SCAN+U", "program": "dft", "energy_above_hull_meV_per_atom": 35, "magnetic_order": "antiferromagnetic"}, "notes_on_the_results": {"notes": ["Of the 4.99 that the ions add to the mean permittivity, 0.94 comes from the vibration at 55 cm⁻¹ (kinetic energy 51% Mn, 34% O and 15% S) and 0.94 from that at 48 cm⁻¹ (49% O, 32% Mn and 19% S). The lowest vibration that adds 0.1 or more is at 42 cm⁻¹ (60% O and 40% S), and adds 0.29. The polar vibrations' mean frequency, weighted by what each adds and taken over inverse squares, is 69 cm⁻¹.", "The lowest optical vibration's kinetic energy is 69% O, 19% S and 12% Mn, and the highest one's 56% O and 44% S.", "For comparison, the crystal was relaxed again and calculated wholly in PBEsol, with a U of 3.9 eV on Mn. Its volume there is 2.6% larger. Its gap on the k-mesh is then 2.51 eV. That gives a mean electronic permittivity of 2.65 and a static one of 7.77, with the lowest vibration at 35 cm⁻¹. That relaxation, and any run in PBEsol with phonons or Berry phases, count in this record's times, but not in its values.", "The remaining notes are on the crystal's structure and ground state.", "The crystal's relaxation moved far from the starting structure.", "Started from a learned potential's guess instead, DFT relaxes the crystal into another form, with space group Cc and 14.01 Å³ per atom, which is 11 meV per atom lower, and which the energy above the hull doesn't count."]}, "run_times": {"this_property": ["r²SCAN+U finite-difference Γ-point phonons with their ground state (26 atoms, 45 k-points, spin-polarised): 51 min on 16 vCPUs (Intel Xeon).", "r²SCAN+U single point with Berry-phase polarisation, 79 runs (26 atoms, 4×4×4 k-mesh, spin-polarised): 16 s to 1.8 min each on 16 vCPUs, summing to 57 min.", "HSE06 single point (26 atoms, 16 k-points, spin-polarised): 2.6 min on 16 vCPUs (Intel Xeon).", "HSE06 DFPT permittivity and Born charges with their ground state (26 atoms, 16 k-points, further k-points of its own for the field's response, spin-polarised): 12 min on 32 vCPUs (Intel Xeon).", "PBEsol+U single point, 2 runs (26 atoms, spin-polarised): 17 s (30 k-points) and 61 s (96 k-points) on 16 vCPUs (Intel Xeon).", "PBEsol+U relaxation, 2 runs (26 atoms, 30 k-points, spin-polarised): 30 s (2 steps) and 72 s (14 steps) on 16 vCPUs (Intel Xeon).", "PBEsol+U single point with band energies, 2 runs (26 atoms, 96 k-points, spin-polarised): 28 s (bands at 51 k-points) and 40 s (bands at 121 k-points) on 16 vCPUs (AMD EPYC).", "PBEsol+U DFPT Γ-point phonons, permittivity and Born charges with their ground state (26 atoms, 45 k-points, further k-points of its own for the field's response, spin-polarised): 7.4 min on 16 vCPUs (Intel Xeon).", "Together these used 39 vCPU-hours."]}}